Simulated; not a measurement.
{"material": "Fm-3m CoSi₂(110) on P4/nmm InBi(001)", "family": "joints between two conductors", "design": {"substrate": "InBi", "film": "CoSi2", "fit": 1}, "method": "One abrupt interface between two stoichiometric slabs in vacuum, at 0 K, with the film strained to the substrate. Indices are on the axes of each space group's standard setting. Each crystal was relaxed beforehand in r²SCAN+rVV10 in VASP. The learned potential PET-MAD ranked its faces and endings, and with D3 chose the arrangement, and but for magnetic metals and some other magnets set the film's thinning and inner displacements and each slab's far face, which DFT holds as they are. r²SCAN+rVV10 in our DFT code (PAW, 480 eV, dipole correction) relaxed up to 6 Å on each side of the interface, and the same atoms of each slab alone, for up to three pairs of endings. The values are those of the pair with the highest work of separation less the cost of its two cuts, which is the potential's less what the bare slabs gain in DFT.", "check_against_measurements": {"summary": "The works were compared with published values for 30 pairs. The 6 pairs of solid elements, whose values rest on estimated surface energies, were 0.27 J/m² off (root mean square), but the 24 of a metal on a carbide, nitride or boride, mostly measured as liquid drops and then raised by 28% (the median by which the solid metals' calculated surface energies exceed their liquids' measured surface tensions), were 1.3 J/m² too high on average, and their differences hardly beat predicting none (1.15 against 1.26 J/m²). The work functions of 41 faces, nearly all of elements, were 0.31 eV off, and 0.11 eV too low on average. Works between other compounds, and the distance, are unchecked. About a fifth of the library was added after this comparison: most of its magnets, ordered alloys and semimetals, every crystal of over 24 atoms, and those with Pr, Nd or a noble gas.", "properties": {"work of separation": {"bar": "missed, with an error in a change of 1.18 J/m², against a bar of 0.45 and 1.44 for predicting no change", "least_change_taken_as_resolved": "1.45 J/m²"}, "contact potential": {"bar": "missed, with an error in a change of 0.41 eV, against a bar of 0.30 and 0.82 for predicting no change", "least_change_taken_as_resolved": "0.45 eV"}}}, "warnings": ["Nothing tests how far the two crystals would react in time, or whether this interface could be grown. Other faces, endings or oxygen contents can give very different values."], "caution": "Some of these results are doubtful; see the notes after them.", "substrate": {"formula": "InBi", "space_group": "P4/nmm", "lattice_lengths_A": [4.867, 4.867, 5.165], "face": "(001)", "cells_in_the_ending": 1, "outer_planes_before_relaxing": "Bi, In₂ at 1.9 Å", "on_the_relaxed_bare_face": "each element's outermost atom lies at a depth of 0.0 Å for Bi and 1.8 Å for In", "bare_work_function_eV": 4.45}, "film": {"formula": "CoSi2", "space_group": "Fm-3m", "lattice_lengths_A": [5.308, 5.308, 5.308], "face": "(110)", "cells_in_the_ending": 1, "outer_planes_before_relaxing": "CoSi₂, CoSi₂ at 1.9 Å", "on_the_relaxed_bare_face": "each element's outermost atom lies at a depth of 0.0 Å for Co and 0.1 Å for Si", "note": "The lattice lengths are the unstrained crystal's, and the bare levels the strained film's.", "bare_work_function_eV": 4.99}, "fit": "6 cells of CoSi₂(110) on 5 of InBi(001), with [1-10] along [120], in 118.5 Å² and 186 atoms; the film is strained by +2.5% and −3.3% in the plane and +0.2% along its normal", "values": {"work_of_separation_J_per_m2": 1.08, "shortest_distance_across_A": 2.45, "contact_potential_eV": 0.54}, "standard_errors": {}, "definitions": {"work_of_separation_J_per_m2": "The energy to part the interface into two relaxed slabs, with the film still strained.", "shortest_distance_across_A": "The shortest distance between an atom of the substrate and one of the film.", "contact_potential_eV": "The film's work function less the substrate's, on the bare faces that join."}, "search": ["the learned potential PET-MAD, with D3's dispersion, relaxed 32 placings, and has a work of separation of 1.14 J/m² for this one", "InBi ends, before relaxing and in one cell of its face, in Bi, In₂ at 1.9 Å", "CoSi₂ ends, before relaxing and in one cell of its face, in CoSi₂, CoSi₂ at 1.9 Å"], "other_endings": [], "bonding": "shortest distance across 2.45 Å (Co–In, the film's atom first); contacts within 1.17 times their covalent radii and 0.7 Å of both atoms' shortest: Co–In 3.4 per nm² at 2.45–2.68 Å, Co–Bi 4.2 per nm² at 2.60–2.84 Å, Si–Bi 3.4 per nm² at 2.70–2.94 Å, Si–In 1.7 per nm² at 2.78–2.83 Å", "structure": {"cell_A": [[4.867, 9.735, 0.0], [-9.735, 4.867, 0.0], [0.0, 0.0, 40.96]], "symbols": "Bi In In Bi Bi In In Bi Bi In In Bi Bi In In Bi Bi In In Bi Bi In In Bi Bi In In Bi Bi In In Bi Bi In In Bi Bi In In Bi Bi In In Bi Bi In In Bi Bi In In Bi Bi In In Bi Bi In In Bi Co Si Si Co Si Si Co Si Si Co Si Si Co Si Si Co Si Si Co Si Si Co Si Si Co Si Si Co Si Si Co Si Si Co Si Si Co Si Si Co Si Si Co Si Si Co Si Si Co Si Si Co Si Si Co Si Si Co Si Si Co Si Si Co Si Si Co Si Si Co Si Si Co Si Si Co Si Si Co Si Si Co Si Si Co Si Si Co Si Si Co Si Si Co Si Si Co Si Si Co Si Si Co Si Si Co Si Si Co Si Si Co Si Si Co Si Si Co Si Si Co Si Si Co Si Si", "substrate_atoms": 60, "positions_from_the_learned_potential_A": [[-4.85, 7.31, 6.79], [-4.86, 4.87, 8.58], [-2.42, 7.3, 8.58], [-2.43, 4.87, 10.46], [-4.87, 7.3, 11.79], [-4.87, 4.87, 13.68], [-2.43, 7.3, 13.68], [-2.43, 4.87, 15.58], [-4.15, 6.7, 18.05], [-5.14, 4.55, 20.47], [-2.67, 7.6, 20.53], [-2.22, 3.92, 20.65], [-4.85, 12.18, 6.79], [-4.86, 9.74, 8.58], [-2.42, 12.17, 8.58], [-2.43, 9.74, 10.46], [-4.87, 12.17, 11.79], [-4.87, 9.73, 13.68], [-2.43, 12.17, 13.68], [-2.43, 9.73, 15.58], [-4.7, 11.71, 16.87], [-4.51, 9.62, 18.93], [-8.65, 4.36, 18.54], [-2.52, 11.43, 20.75], [0.01, 2.44, 6.79], [-9.73, 4.87, 8.58], [-7.29, 7.3, 8.58], [-7.3, 4.87, 10.46], [-0.0, 2.43, 11.79], [0.0, 0.0, 13.68], [-7.3, 7.3, 13.68], [-7.3, 4.87, 15.58], [-0.45, 2.65, 17.48], [-0.52, 1.53, 20.45], [-7.07, 7.33, 17.44], [-7.2, 6.62, 20.57], [0.01, 7.31, 6.79], [0.0, 4.87, 8.58], [2.45, 7.3, 8.58], [2.43, 4.87, 10.46], [0.0, 7.3, 11.79], [-0.0, 4.87, 13.68], [2.43, 7.3, 13.68], [2.43, 4.87, 15.58], [-0.75, 8.14, 18.19], [-0.1, 5.28, 18.88], [2.14, 7.35, 17.65], [-7.17, 9.84, 20.32], [-4.85, 2.44, 6.79], [0.0, 9.74, 8.58], [-2.42, 2.44, 8.58], [2.43, 9.74, 10.46], [-4.87, 2.43, 11.79], [-0.0, 9.73, 13.68], [-2.43, 2.43, 13.68], [2.43, 9.73, 15.58], [-1.01, 12.6, 18.18], [0.52, 9.64, 20.66], [1.65, 11.13, 18.3], [3.32, 8.38, 20.44], [-2.36, 7.37, 34.17], [-1.94, 5.13, 34.1], [0.47, 3.92, 34.1], [-0.74, 4.52, 32.26], [1.34, 5.52, 32.3], [-1.18, 6.78, 32.3], [-2.36, 7.36, 30.42], [-1.92, 5.12, 30.39], [0.45, 3.93, 30.39], [-0.73, 4.53, 28.53], [1.33, 5.52, 28.53], [-1.17, 6.77, 28.53], [-2.37, 7.34, 26.68], [-1.92, 5.1, 26.67], [0.45, 3.92, 26.67], [-0.73, 4.5, 24.77], [1.33, 5.54, 24.81], [-1.16, 6.78, 24.83], [-2.38, 7.39, 22.97], [-1.96, 5.19, 23.02], [0.53, 3.91, 23.01], [-7.22, 9.8, 34.17], [-6.81, 7.56, 34.1], [-4.39, 6.36, 34.1], [-5.6, 6.96, 32.26], [-3.53, 7.95, 32.3], [-6.05, 9.21, 32.3], [-7.22, 9.8, 30.42], [-6.79, 7.55, 30.39], [-4.41, 6.36, 30.39], [-5.6, 6.96, 28.53], [-3.54, 7.96, 28.53], [-6.04, 9.2, 28.53], [-7.23, 9.8, 26.67], [-6.8, 7.55, 26.67], [-4.43, 6.36, 26.67], [-5.62, 6.95, 24.77], [-3.55, 7.96, 24.84], [-6.03, 9.25, 24.81], [-7.22, 9.87, 22.92], [-6.85, 7.65, 23.06], [-4.36, 6.36, 23.02], [-3.98, 4.12, 34.17], [-3.56, 1.88, 34.1], [-1.15, 0.68, 34.1], [-2.36, 1.28, 32.26], [-0.28, 2.27, 32.3], [-2.81, 3.53, 32.3], [-3.98, 4.12, 30.42], [-3.54, 1.87, 30.39], [-1.17, 0.69, 30.39], [-2.36, 1.28, 28.53], [-0.3, 2.28, 28.53], [-2.79, 3.53, 28.53], [-3.98, 4.12, 26.64], [-3.53, 1.87, 26.66], [-1.19, 0.7, 26.65], [-2.38, 1.28, 24.74], [-0.28, 2.25, 24.75], [-2.82, 3.53, 24.75], [-4.0, 4.12, 22.8], [-3.59, 1.88, 22.93], [-1.14, 0.62, 22.99], [-8.85, 6.55, 34.17], [-8.43, 4.32, 34.1], [-6.02, 3.11, 34.1], [-7.23, 3.71, 32.26], [-5.15, 4.71, 32.3], [-7.67, 5.97, 32.3], [-8.85, 6.55, 30.42], [-8.41, 4.3, 30.39], [-6.04, 3.12, 30.39], [-7.22, 3.71, 28.53], [-5.16, 4.71, 28.53], [-7.66, 5.96, 28.53], [-8.86, 6.54, 26.63], [-8.39, 4.3, 26.66], [-6.04, 3.13, 26.66], [-7.21, 3.7, 24.75], [-5.15, 4.7, 24.76], [-7.69, 5.95, 24.75], [-8.85, 6.53, 22.79], [-8.47, 4.27, 22.96], [-6.01, 3.11, 22.94], [-0.73, 10.61, 34.17], [-0.32, 8.37, 34.1], [2.1, 7.17, 34.1], [0.89, 7.77, 32.26], [2.96, 8.76, 32.3], [0.44, 10.02, 32.3], [-0.74, 10.61, 30.42], [-0.3, 8.36, 30.39], [2.08, 7.18, 30.39], [0.89, 7.77, 28.53], [2.95, 8.77, 28.53], [0.45, 10.02, 28.53], [-0.72, 10.63, 26.63], [-0.32, 8.38, 26.7], [2.09, 7.18, 26.68], [0.87, 7.81, 24.85], [2.96, 8.74, 24.79], [0.41, 10.04, 24.74], [-0.76, 10.6, 22.74], [-0.31, 8.32, 22.97], [1.98, 7.21, 22.97], [-5.6, 13.04, 34.17], [-5.19, 10.81, 34.1], [-2.77, 9.6, 34.1], [-3.98, 10.2, 32.26], [-1.91, 11.2, 32.3], [-4.43, 12.46, 32.3], [-5.6, 13.04, 30.42], [-5.16, 10.79, 30.39], [-2.79, 9.61, 30.39], [-3.98, 10.2, 28.53], [-1.92, 11.2, 28.53], [-4.42, 12.45, 28.53], [-5.59, 13.06, 26.66], [-5.18, 10.81, 26.7], [-2.76, 9.6, 26.7], [-3.96, 10.21, 24.87], [-1.89, 11.19, 24.76], [-4.43, 12.45, 24.79], [-5.64, 12.98, 22.92], [-5.09, 10.77, 22.98], [-2.82, 9.59, 23.0]], "relaxed_positions_A": [[-4.85, 7.31, 6.79], [-4.86, 4.87, 8.58], [-2.42, 7.3, 8.58], [-2.43, 4.87, 10.46], [-4.87, 7.3, 11.79], [-4.87, 4.87, 13.68], [-2.43, 7.3, 13.68], [-2.43, 4.87, 15.58], [-4.05, 6.85, 18.01], [-5.09, 4.55, 20.49], [-2.54, 7.37, 20.54], [-2.2, 3.94, 20.67], [-4.85, 12.18, 6.79], [-4.86, 9.74, 8.58], [-2.42, 12.17, 8.58], [-2.43, 9.74, 10.46], [-4.87, 12.17, 11.79], [-4.87, 9.73, 13.68], [-2.43, 12.17, 13.68], [-2.43, 9.73, 15.58], [-4.71, 11.89, 16.89], [-4.42, 9.72, 18.9], [-8.75, 4.36, 18.7], [-2.56, 11.5, 20.82], [0.01, 2.44, 6.79], [-9.73, 4.87, 8.58], [-7.29, 7.3, 8.58], [-7.3, 4.87, 10.46], [0.0, 2.43, 11.79], [0.0, 0.0, 13.68], [-7.3, 7.3, 13.68], [-7.3, 4.87, 15.58], [-0.38, 2.43, 17.53], [-0.47, 1.57, 20.52], [-7.0, 7.34, 17.44], [-7.14, 6.65, 20.58], [0.01, 7.31, 6.79], [0.0, 4.87, 8.58], [2.45, 7.3, 8.58], [2.43, 4.87, 10.46], [0.0, 7.3, 11.79], [0.0, 4.87, 13.68], [2.43, 7.3, 13.68], [2.43, 4.87, 15.58], [-0.74, 8.09, 18.18], [0.01, 5.19, 18.81], [2.19, 7.34, 17.73], [-7.06, 9.84, 20.33], [-4.85, 2.44, 6.79], [0.0, 9.74, 8.58], [-2.42, 2.44, 8.58], [2.43, 9.74, 10.46], [-4.87, 2.43, 11.79], [0.0, 9.73, 13.68], [-2.43, 2.43, 13.68], [2.43, 9.73, 15.58], [-1.06, 12.69, 18.18], [0.43, 9.7, 20.62], [1.61, 11.29, 18.35], [3.24, 8.44, 20.54], [-2.36, 7.36, 34.21], [-1.95, 5.13, 34.14], [0.47, 3.92, 34.14], [-0.74, 4.52, 32.3], [1.33, 5.51, 32.34], [-1.19, 6.77, 32.35], [-2.36, 7.36, 30.47], [-1.92, 5.11, 30.43], [0.45, 3.93, 30.44], [-0.74, 4.52, 28.58], [1.32, 5.52, 28.58], [-1.18, 6.77, 28.58], [-2.36, 7.34, 26.72], [-1.92, 5.1, 26.7], [0.45, 3.92, 26.7], [-0.72, 4.51, 24.8], [1.33, 5.54, 24.84], [-1.17, 6.79, 24.86], [-2.38, 7.39, 22.99], [-1.94, 5.19, 23.06], [0.53, 3.91, 23.02], [-7.23, 9.8, 34.21], [-6.81, 7.56, 34.14], [-4.4, 6.35, 34.14], [-5.61, 6.95, 32.3], [-3.53, 7.95, 32.34], [-6.06, 9.21, 32.35], [-7.23, 9.79, 30.47], [-6.79, 7.55, 30.43], [-4.42, 6.36, 30.44], [-5.6, 6.96, 28.58], [-3.55, 7.95, 28.58], [-6.04, 9.2, 28.58], [-7.24, 9.8, 26.71], [-6.81, 7.55, 26.71], [-4.42, 6.35, 26.71], [-5.62, 6.96, 24.83], [-3.55, 7.95, 24.88], [-6.05, 9.24, 24.85], [-7.21, 9.87, 22.93], [-6.79, 7.64, 23.06], [-4.41, 6.4, 23.02], [-3.98, 4.12, 34.21], [-3.57, 1.88, 34.14], [-1.15, 0.68, 34.14], [-2.36, 1.28, 32.3], [-0.29, 2.27, 32.34], [-2.81, 3.53, 32.35], [-3.98, 4.11, 30.47], [-3.55, 1.87, 30.43], [-1.17, 0.68, 30.44], [-2.36, 1.28, 28.58], [-0.3, 2.27, 28.58], [-2.8, 3.52, 28.58], [-3.98, 4.11, 26.68], [-3.53, 1.87, 26.68], [-1.19, 0.69, 26.68], [-2.37, 1.29, 24.72], [-0.27, 2.26, 24.78], [-2.81, 3.54, 24.79], [-4.01, 4.15, 22.84], [-3.64, 1.9, 22.96], [-1.08, 0.59, 23.04], [-8.85, 6.55, 34.21], [-8.44, 4.31, 34.14], [-6.02, 3.11, 34.14], [-7.23, 3.71, 32.3], [-5.16, 4.7, 32.34], [-7.68, 5.96, 32.35], [-8.85, 6.55, 30.47], [-8.41, 4.3, 30.43], [-6.04, 3.12, 30.44], [-7.23, 3.71, 28.58], [-5.17, 4.71, 28.58], [-7.67, 5.96, 28.58], [-8.86, 6.54, 26.68], [-8.4, 4.3, 26.69], [-6.04, 3.12, 26.7], [-7.21, 3.7, 24.78], [-5.15, 4.71, 24.81], [-7.68, 5.95, 24.79], [-8.82, 6.52, 22.81], [-8.47, 4.25, 22.99], [-6.01, 3.12, 22.98], [-0.74, 10.61, 34.21], [-0.32, 8.37, 34.14], [2.09, 7.17, 34.14], [0.88, 7.77, 32.3], [2.96, 8.76, 32.34], [0.43, 10.02, 32.35], [-0.74, 10.6, 30.47], [-0.3, 8.36, 30.43], [2.07, 7.17, 30.44], [0.88, 7.77, 28.58], [2.94, 8.76, 28.58], [0.45, 10.01, 28.58], [-0.72, 10.62, 26.68], [-0.32, 8.38, 26.73], [2.07, 7.18, 26.71], [0.86, 7.8, 24.85], [2.93, 8.74, 24.84], [0.4, 10.03, 24.77], [-0.78, 10.59, 22.77], [-0.32, 8.3, 22.96], [1.95, 7.19, 22.98], [-5.61, 13.04, 34.21], [-5.19, 10.8, 34.14], [-2.78, 9.6, 34.14], [-3.99, 10.2, 32.3], [-1.91, 11.19, 32.34], [-4.43, 12.45, 32.35], [-5.61, 13.04, 30.47], [-5.17, 10.79, 30.43], [-2.8, 9.61, 30.44], [-3.98, 10.2, 28.58], [-1.92, 11.2, 28.58], [-4.42, 12.45, 28.58], [-5.61, 13.06, 26.71], [-5.19, 10.81, 26.73], [-2.76, 9.59, 26.73], [-3.96, 10.19, 24.89], [-1.9, 11.18, 24.8], [-4.42, 12.43, 24.85], [-5.64, 12.95, 22.98], [-5.09, 10.75, 23.02], [-2.84, 9.58, 23.03]], "largest_force_eV_per_A": 0.043}, "notes_on_the_results": {"warnings": ["The joined cell has rearranged, moving an atom of In in InBi by 2.4 Å, and another search could end elsewhere.", "The calculated cell of InBi differs in shape from its measured one by over 5%, so the fit and the strains may not be the real crystal's.", "In the joined cell, through much of the slab of InBi, some distances between neighbours have changed by about 0.8 Å beyond any strain, so it may no longer have the structure that is named."]}, "run_times": ["structure search with the learned potential PET-MAD and D3 (186 atoms): 576 s on 16 vCPUs (AMD EPYC).", "r²SCAN+rVV10 relaxation of a slab in our DFT code, 3 runs (60 to 186 atoms): 56 to 525 s each on 16 vCPUs (AMD EPYC).", "r²SCAN+rVV10 single point of a slab in our DFT code (186 atoms): 389 s on 60 vCPUs (Intel Xeon).", "r²SCAN+rVV10 single point of a slab in our DFT code, 2 runs (60 to 126 atoms): 104 to 139 s each on 16 vCPUs (AMD EPYC)."]}